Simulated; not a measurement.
{"formula": "BiNF3", "space_group": "C2/c", "property": "spin–orbit splittings at the band edges", "method": {"name": "r²SCAN with spin–orbit coupling", "program": "dft", "known_error": "In our tests on 11 semiconductors with no atom heavier than tellurium, r²SCAN's split-off energies were typically 5% under the measured ones (in Carrier and Wei, arXiv:cond-mat/0403409), while its gaps are usually too narrow, and its spin splittings have had only one test against measurement (Sakano et al., arXiv:1205.3005)."}, "notes": ["The bands, and so the gap, were made self-consistent with spin–orbit coupling, with no atom moved.", "The crystal has an inversion, which with time reversal keeps every level twofold, so no band's spins are split.", "Coordinates of k are in the reciprocal axes of the conventional cell.", "The remaining notes are on the crystal's structure and ground state.", "Without spin–orbit coupling, the gap in r²SCAN of a compound of Pb, Bi or Po can be far wider than the real one, as it is in PbTe and Bi₂Te₃.", "With spin–orbit coupling a gap in r²SCAN is usually too narrow, so it needn't be nearer the real one than the gap without."], "caution": "The crystal's structure or ground state is in some doubt; see the notes after the results.", "structure": {"cell": {"a": 12.128, "b": 11.045, "c": 5.247, "beta": 103.87}, "sites": [["Bi", "8f", 0.1541, 0.1196, 0.5312], ["N", "4e", 0, 0.5629, 0.25], ["N", "4e", 0, 0.6618, 0.25], ["F", "8f", 0.0755, 0.082, 0.0987], ["F", "8f", 0.182, 0.2842, 0.2948], ["F", "8f", 0.2591, -0.0016, 0.8882]], "relaxed_in": "r²SCAN", "starting_structure": "a calculated one from the Alexandria database"}, "values": {"r²SCAN_gap_without_the_coupling_eV": 5.65, "r²SCAN_gap_with_the_coupling_eV": 4.96, "valence_top_at": "zone-boundary point k = (0.5, 0.5, −0.5)", "conduction_bottom_at": "near k = (0.65, 0.23, −0.53)", "valence_spin_splitting_meV": 0, "valence_spin_splitting_coefficient_α_eV_Å": 0, "conduction_spin_splitting_meV": 0, "conduction_spin_splitting_coefficient_α_eV_Å": 0}, "ground_state": {"method": "r²SCAN", "program": "dft", "energy_above_hull_meV_per_atom": 104, "magnetic_order": "none"}, "notes_on_the_results": {"notes": ["Without the coupling, neither edge is a threefold level that lies clear of the other bands, so no split-off energy is given.", "The remaining notes are on the crystal's structure and ground state.", "The crystal's relaxation moved far from the starting structure."]}, "run_times": {"this_property": ["r²SCAN+SOC single point with band energies (20 atoms, 30 k-points, with a search for the band edges over many further k-points): 19 s on 16 vCPUs (AMD EPYC)."]}}